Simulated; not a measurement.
{"formula": "Li3Sc(BO3)2", "space_group": "P2_1/c", "property": "Bader charges", "method": {"name": "r²SCAN, with Bader's analysis of the density", "program": "our DFT code", "known_error": "In our tests on over 100 crystals, our DFT code's and VASP's mean charges of an element differed by 0.01 e in the median, and by about 0.3 e at most, in perchlorates, where our DFT code's match a calculation with all the electrons."}, "notes": ["A Bader charge is not an oxidation state: in a salt it's usually smaller, and in an alloy it also counts how the atoms share the space.", "Our own script averages the atoms' charges, and gives any maximum of the density on a bond between two like atoms of a non-metal or metalloid to those atoms.", "The remaining notes are on the crystal's structure and ground state.", "The gap in r²SCAN is typically 20 to 30% too narrow, by our tests."], "structure": {"cell": {"a": 4.764, "b": 5.928, "c": 9.383, "beta": 119.84}, "sites": [["Li", "2a", 0, 0, 0], ["Li", "4e", 0.3128, 0.2509, 0.2965], ["Sc", "2c", 0, 0, 0.5], ["B", "4e", 0.3908, 0.6931, 0.3757], ["O", "4e", 0.1224, 0.7357, 0.3898], ["O", "4e", 0.3072, 0.2477, 0.4966], ["O", "4e", 0.3709, 0.5832, 0.2412]], "relaxed_in": "r²SCAN", "starting_structure": "a measured one from the Crystallography Open Database"}, "values": {"mean_charges_e": {"Li": 0.9, "Sc": 2.16, "B": 2.41, "O": -1.61}, "mean_basin_volumes_Å3": {"Li": 3.1, "Sc": 8.3, "B": 1.5, "O": 15.7}}, "ground_state": {"method": "r²SCAN", "program": "our DFT code", "energy_above_hull_meV_per_atom": 0, "magnetic_order": "none"}, "run_times": {"this_property": ["Our DFT code, r²SCAN single point with Bader charges (24 atoms, 180 k-points): 9 s on 16 vCPUs (AMD EPYC)."]}}